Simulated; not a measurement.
{"material": "Ta(110) on LaScO₃(100) (orthorhombic perovskite structure)", "family": "metal films on oxides and halides", "design": {"metal": "Ta(110)", "substrate": "LaScO3(100)"}, "interface": "Ta(110) on LaScO₃(100) (orthorhombic perovskite structure)", "metal_structure": "bcc", "model": "A clean film on a clean face, at 0 K. It is strained to a common cell with at least six of its atoms to a layer, and never to a smaller one or a multiple of that, even where the two lattices match, so it usually meets the face at many different sites. The work of adhesion is the work to part them, or twice the metal's surface energy if that is less. The contact angle follows from it by the Young–Dupré equation.", "method": "r²SCAN+rVV10 with PAW at 450 eV, in the DFT code. The learned potential PET-MAD searched for the face's reconstruction and the film's placing, and DFT relaxed the lowest that it found, with the ceramic's lower half held and the film's outer layers rigid. There is no dipole correction. Each material's crystal and surface energy, and an insulator's band edges, were calculated once beforehand, and aren't among this design's timed runs.", "check_against_measurements": {"summary": "The work of adhesion was compared with published wetting, mostly read at second hand (Harding 1970, Ogino 1973, Li 1992, Gladkikh 2015, and others). Nearly all is of liquid drops, whose works were divided by 0.78, the median ratio of the liquids' measured tensions to the calculated surface energies. On 46 pairs, changes were 0.73 J/m² off, against 0.84 for predicting none, but changes of substrate alone were no better than predicting none, and Fe, Co and Ni on silica came out about 1 J/m² too low. So the least change is supported only for a change of metal. A single contact angle, fitted to all pairs, does better, at 0.60. Pairs that reacted in the laboratory were left out, though some are allowed here, such as Ti on MgO. The angle was not scored, and the height and the barrier are unchecked. Three pairs that were found later, on Y₂O₃ and BaTiO₃, were missed by 0.4 to 0.6 J/m², and leave those figures nearly as they are. Only 16 of the listed crystals were compared, so the rest are unchecked, as are films of Sb, Bi and compounds.", "properties": {"work of adhesion": {"bar": "missed, with an error in a change of 0.73 J/m² where at most 0.45 was allowed, and 73% of signs right where 80% were needed", "least_change_taken_as_resolved": "0.8 J/m²"}}, "failed": {"a work of adhesion's change between two substrates": "an error in a change of 0.68 J/m², against a bar of 0.45 and 0.60 for predicting no change"}}, "caution": "Some of these results are doubtful; see the notes after them.", "work_of_adhesion_J_per_m2": 2.13, "work_to_part_J_per_m2": 2.13, "work_to_part_before_sides_relax_J_per_m2": 3.35, "work_to_part_by_PET_MAD_J_per_m2": 1.84, "given_back_as_sides_relax_J_per_m2": {"film": 0.29, "ceramic": 0.94}, "contact_angle_degrees": 105, "metal_surface_energy_J_per_m2": 2.86, "ceramic_surface_energy_mean_of_both_faces_J_per_m2": 1.45, "first_layer_above_highest_ceramic_atom_angstrom": 1.41, "first_layer_to_nearest_ceramic_atom": {"Ta–O": {"least_angstrom": 2.0, "mean_angstrom": 2.43, "film_atoms": 6, "film_atoms_near_the_least": 4, "near_means_within_angstrom": 0.35}, "Ta–La": {"least_angstrom": 3.23, "mean_angstrom": 3.55, "film_atoms": 6, "film_atoms_near_the_least": 3, "near_means_within_angstrom": 0.35}, "Ta–Sc": {"least_angstrom": 3.17, "mean_angstrom": 3.45, "film_atoms": 6, "film_atoms_near_the_least": 4, "near_means_within_angstrom": 0.35}}, "in_the_top_angstrom_of_a_cell_of_the_bare_face": "4 O, 1 La and 2 Sc", "area_angstrom2": 45.7, "film_principal_strains": [-0.0001, -0.0076], "angle_as_laid_between_film_shortest_in_plane_bond_and_face_shortest_repeat_degrees": 0.0, "k_mesh": [5, 3, 1], "electron_barrier_with_HSE06_edges_eV": 1.46, "ceramic_HSE06_gap_on_its_mesh_eV": 5.86, "barrier_range_over_the_middle_atoms_eV": 0.38, "barrier_definition": "The bulk's HSE06 conduction edge, lined up on the electrostatic potential at the slab's middle atoms, less the slab's r²SCAN+rVV10 Fermi level. The range is the span of those atoms' line-ups. That span is between single sites of a thin, relaxed slab, and isn't the mean's error. In 173 test designs the innermost atoms alone moved the mean by at most about 0.25 eV.", "bulk_HSE06_and_r2SCAN_edges_seconds_on_16_CPUs": 309, "crystals": ["LaScO₃ is indexed in Pnma, with a = 5.776 Å, b = 8.071 Å, c = 5.665 Å, as DFT relaxed it. It started from the Crystallography Open Database's entry 1532823, which PET-MAD relaxed first."], "structure_relaxed_by_PET_MAD": {"cell_angstrom": [[0.0, 5.665, 0.0], [-8.071, 0.0, 0.0], [0.0, 0.0, 30.529]], "elements": ["O", "O", "La", "O", "Sc", "Sc", "O", "La", "O", "O", "O", "O", "La", "O", "Sc", "Sc", "O", "La", "O", "O", "O", "O", "La", "O", "Sc", "Sc", "O", "La", "O", "O", "O", "O", "La", "O", "Sc", "Sc", "O", "La", "O", "O", "Ta", "Ta", "Ta", "Ta", "Ta", "Ta", "Ta", "Ta", "Ta", "Ta", "Ta", "Ta", "Ta", "Ta", "Ta", "Ta", "Ta", "Ta", "Ta", "Ta", "Ta", "Ta", "Ta", "Ta"], "positions_angstrom": [[-4.155, 0.891, 5.501], [-7.952, 0.891, 5.5], [-2.018, 0.109, 6.211], [-6.054, 3.338, 6.114], [-7.97, 2.668, 6.434], [-4.138, 2.668, 6.433], [-2.018, 2.457, 6.499], [-6.055, 5.635, 6.536], [-3.653, 4.466, 7.526], [-0.382, 4.466, 7.526], [-4.447, 1.719, 8.154], [-7.659, 1.718, 8.153], [-2.019, 2.933, 8.971], [-6.054, 5.099, 9.076], [-8.049, 5.636, 9.234], [-4.059, 5.636, 9.233], [-2.018, 0.529, 9.326], [-6.054, 2.774, 9.602], [-3.618, 3.99, 10.446], [-0.418, 3.99, 10.446], [-4.424, 1.135, 11.014], [-7.694, 1.148, 10.998], [-2.02, 5.596, 11.833], [-6.043, 3.293, 12.129], [-0.055, 2.838, 12.149], [-3.967, 2.81, 12.166], [-2.008, 2.259, 12.332], [-6.094, 0.022, 12.305], [-3.522, 4.434, 13.478], [-0.455, 4.566, 13.308], [-4.212, 1.687, 13.948], [-7.853, 1.733, 13.941], [-1.941, 2.889, 14.82], [-6.025, 5.289, 14.618], [0.023, 5.707, 15.102], [-4.041, 5.704, 15.068], [-2.048, 0.395, 15.59], [-6.044, 2.937, 14.975], [-3.954, 3.826, 16.543], [-0.003, 3.845, 15.894], [-2.183, 6.18, 17.666], [-2.423, 8.902, 18.082], [-4.956, 7.776, 17.982], [-7.594, 6.88, 18.151], [-5.02, 4.994, 18.002], [-7.765, 9.714, 17.835], [-0.973, 5.074, 20.296], [-0.953, 7.902, 20.323], [-3.644, 6.951, 20.283], [-6.335, 5.979, 20.352], [-3.655, 9.781, 20.305], [-6.333, 8.807, 20.309], [-2.308, 6.003, 22.699], [-2.308, 8.835, 22.699], [-4.998, 7.891, 22.699], [-7.688, 6.947, 22.699], [-4.998, 5.059, 22.699], [-7.688, 9.779, 22.699], [-0.962, 5.059, 25.029], [-0.962, 7.891, 25.029], [-3.653, 6.947, 25.029], [-6.343, 6.003, 25.029], [-3.653, 9.779, 25.029], [-6.343, 8.835, 25.029]]}, "structure_relaxed_by_DFT": {"cell_angstrom": [[0.0, 5.665, 0.0], [-8.071, 0.0, 0.0], [0.0, 0.0, 30.529]], "elements": ["O", "O", "La", "O", "Sc", "Sc", "O", "La", "O", "O", "O", "O", "La", "O", "Sc", "Sc", "O", "La", "O", "O", "O", "O", "La", "O", "Sc", "Sc", "O", "La", "O", "O", "O", "O", "La", "O", "Sc", "Sc", "O", "La", "O", "O", "Ta", "Ta", "Ta", "Ta", "Ta", "Ta", "Ta", "Ta", "Ta", "Ta", "Ta", "Ta", "Ta", "Ta", "Ta", "Ta", "Ta", "Ta", "Ta", "Ta", "Ta", "Ta", "Ta", "Ta"], "positions_angstrom": [[-4.155, 0.891, 5.501], [-7.952, 0.891, 5.5], [-2.018, 0.109, 6.211], [-6.054, 3.338, 6.114], [-7.97, 2.668, 6.434], [-4.138, 2.668, 6.433], [-2.018, 2.457, 6.499], [-6.055, 5.635, 6.536], [-3.653, 4.466, 7.526], [-0.382, 4.466, 7.526], [-4.447, 1.719, 8.154], [-7.659, 1.718, 8.153], [-2.019, 2.933, 8.971], [-6.054, 5.099, 9.076], [-8.049, 5.636, 9.234], [-4.059, 5.636, 9.233], [-2.018, 0.529, 9.326], [-6.054, 2.774, 9.602], [-3.618, 3.99, 10.446], [-0.418, 3.99, 10.446], [-4.43, 1.137, 10.985], [-7.683, 1.155, 10.973], [-2.016, 5.596, 11.862], [-6.036, 3.299, 12.094], [-0.048, 2.838, 12.165], [-3.964, 2.802, 12.167], [-2.001, 2.261, 12.283], [-6.092, 0.029, 12.325], [-3.538, 4.427, 13.449], [-0.427, 4.575, 13.276], [-4.224, 1.654, 13.903], [-7.821, 1.727, 13.921], [-1.956, 2.885, 14.858], [-6.014, 5.266, 14.617], [0.035, 5.699, 15.114], [-4.034, 5.669, 15.053], [-2.043, 0.387, 15.504], [-6.019, 2.921, 14.99], [-3.956, 3.887, 16.51], [0.008, 3.826, 15.844], [-2.182, 6.176, 17.62], [-2.442, 8.892, 18.059], [-5.008, 7.812, 17.963], [-7.617, 6.868, 18.096], [-5.091, 5.03, 17.976], [-7.804, 9.706, 17.817], [-1.006, 5.06, 20.248], [-0.99, 7.892, 20.276], [-3.668, 6.928, 20.211], [-6.36, 5.949, 20.301], [-3.687, 9.766, 20.268], [-6.36, 8.781, 20.273], [-2.33, 5.981, 22.582], [-2.33, 8.813, 22.582], [-5.021, 7.869, 22.582], [-7.711, 6.925, 22.582], [-5.021, 5.037, 22.582], [-7.711, 9.757, 22.582], [-0.985, 5.037, 24.912], [-0.985, 7.869, 24.912], [-3.675, 6.925, 24.912], [-6.366, 5.981, 24.912], [-3.675, 9.757, 24.912], [-6.366, 8.813, 24.912]]}, "notes_on_the_results": {"warnings": ["The ceramic's top, from which the height is taken, is at its highest O, and 0.59 Å above the bare face's. Of the atoms in its outer 1 Å, 2 of 4 O have risen by 0.20 to 0.59 Å, 1 of 2 Sc has risen by 0.13 Å, 1 of 4 O has sunk by 0.30 Å and 1 of 1 La has sunk by 0.22 Å. The rest have kept their heights within 0.1 Å."]}, "run_times": ["search of a film's placings with PET-MAD (64 atoms): 58 s on 16 vCPUs (AMD EPYC).", "r²SCAN+rVV10 relaxation of a slab, 5 runs (24 to 64 atoms): 24 to 191 s each on 16 vCPUs (AMD EPYC, Intel Xeon).", "r²SCAN+rVV10 levels of a slab (64 atoms): 43 s on 16 vCPUs (Intel Xeon)."]}